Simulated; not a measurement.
{"series": "(CH3)3CNH2* + O* → CH3C(CH2)(CH3)NH2* + OH* on Mo(110)", "what_changes": "the layer that covers the face", "about": "These values are gathered from the members' own records, and the series may have further members that aren't given here. A pair of members is compared in the methods that have both. The methods disagree on it if two put it in opposite orders, each by more than any stated margin, and it's otherwise too close to tell if one is within that margin. Signs are counted likewise. A percentage is null where the mean size is within the margin. Agreement between methods doesn't show that they're right.", "quantities": [{"quantity": "the top above the reactants, in eV", "methods_and_checks": ["Plane-wave PAW DFT. rev-vdW-DF2 made the structures and vibrations, from starts that learned potentials proposed, and r²SCAN+rVV10, optB88-vdW and RPBE are single points on those structures. optB88-vdW is close kin to rev-vdW-DF2, so their agreement shows little. RPBE has no dispersion, so it binds large fragments too weakly, to the slab and to each other. A star marks what is adsorbed. Energies are electronic, with no zero-point energy unless they say so. PET-MAD ran with D3 dispersion. A covered cell keeps its whole layer, and no barrier to getting through that is counted. Against 15 barriers of small molecules on Ru, Rh, Ir and NiAl, derived from measurements (three are those of functionals that match molecular beams, one of them RPBE), the mean absolute error was 0.41 eV (46% of the mean size) in rev-vdW-DF2, 0.50 (55%) in r²SCAN+rVV10, 0.35 (39%) in optB88-vdW and 0.16 (18%) in RPBE. On average rev-vdW-DF2 put the 7 from the gas 0.56 eV (77%) too low, the 5 splittings on the surface 0.29 eV (31%) too low and the 3 recombinations 0.28 eV (22%) too high. In rev-vdW-DF2, 29 differences between them of over 0.2 eV (0.87 on average) were 58% off, and 86% had the right sign. So rev-vdW-DF2 missed our pass mark (0.2 eV and 25%, with differences under 50% off and 85% right in sign). RPBE met it. Trends between faces are barely tested. No measured case had a halogen, a precursor or a large ligand, or was on Mo or a silicide. That check is of clean faces. Among spectators only two values were checked, water's binding among O on Ru and CO's barrier to burning among O on Rh (with 0.44 of a layer, against the measured 0.5), and the mean absolute error was 0.18 eV (20% of the mean size) in rev-vdW-DF2, 0.33 (37%) in r²SCAN+rVV10, 0.18 (21%) in optB88-vdW and 0.27 (30%) in RPBE. These are too few for a pass."], "members": [{"member": "none", "rev-vdW-DF2": 1.45, "r²SCAN+rVV10": 1.45, "optB88-vdW": 1.56, "RPBE": 1.75}, {"member": "O*, 12 in the cell, or 10.7 a nm²", "note": "Its own record lists doubts. ", "rev-vdW-DF2": 1.55, "r²SCAN+rVV10": 1.52, "optB88-vdW": 1.64, "RPBE": 1.85}], "agreement": {"margin": 0.05, "all methods but RPBE": {"on_each_member's_sign": {"agree": 2, "disagree": 0}, "on_each_pair's_order": {"agree": 1, "disagree": 0}}, "all methods": {"on_each_member's_sign": {"agree": 2, "disagree": 0}, "on_each_pair's_order": {"agree": 1, "disagree": 0}}, "r²SCAN+rVV10 against rev-vdW-DF2": {"on_each_member's_sign": {"agree": 2, "disagree": 0}, "on_each_pair's_order": {"agree": 1, "disagree": 0}, "mean_difference": -0.015, "mean_absolute_difference_as_percent_of_the_mean_size": 1.0, "mean_absolute_difference_in_changes_between_members_as_percent_of_their_mean_size": 30.0}, "optB88-vdW against rev-vdW-DF2": {"on_each_member's_sign": {"agree": 2, "disagree": 0}, "on_each_pair's_order": {"agree": 1, "disagree": 0}, "mean_difference": 0.1, "mean_absolute_difference_as_percent_of_the_mean_size": 6.7, "mean_absolute_difference_in_changes_between_members_as_percent_of_their_mean_size": 20.0}, "RPBE against rev-vdW-DF2": {"on_each_member's_sign": {"agree": 2, "disagree": 0}, "on_each_pair's_order": {"agree": 1, "disagree": 0}, "mean_difference": 0.3, "mean_absolute_difference_as_percent_of_the_mean_size": 20.0, "mean_absolute_difference_in_changes_between_members_as_percent_of_their_mean_size": 0.0}}}]}